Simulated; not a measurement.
{"step": "Al(N(CH3)2)2(Me-amd)* → Al(N(CH3)2)(Me-amd)* + N(CH3)2*", "abbreviations": {"Me-amd": "N,N'-dimethylacetamidinate, C4H9N2"}, "face": "θ-CuAl₂(001)", "about": "Part of a network of reactions for the thermal atomic layer deposition of CuAl2 on itself. The slab was cut from the crystal at rev-vdW-DF2's lattice (a = 6.044, c = 4.870 Å), and is 7.1 Å thick, with its lowest 55% of atoms held and Al outermost. In rev-vdW-DF2 it had the lowest surface energy of 29 endings of 9 low-index faces that aren't polar, each in its smallest cell, at chemical potentials midway between those of the film's equilibria with its two neighbouring solids. In rev-vdW-DF2's tests of this slab with Cl, CO and an adatom, a finer k-mesh than the energies' moved an energy of adsorption by up to 0.07 eV (5.8%), a wider cell (where the site was the same) by 0.02 eV (1.8%), and more held layers by 0.10 eV (8.0%), where the percentages are of those energies' mean size. The film is taken to be this form of the crystal, though it may grow in another, or be amorphous.", "method": "Plane-wave PAW DFT in our DFT code. rev-vdW-DF2 made the structures and vibrations, from starts that learned potentials proposed, and r²SCAN+rVV10, optB88-vdW and RPBE are single points on those structures. optB88-vdW is close kin to rev-vdW-DF2, so their agreement shows little, and RPBE has no dispersion, so it binds large fragments too weakly. A star marks what is adsorbed. Each fragment is alone in its cell on a clean face, where a film that grows is crowded and rough. Energies are electronic, with no zero-point energy unless they say so. The slab is Al80Cu30, with its lowest 60 atoms held, in a cell of 1.83 nm² by 27.5 Å, with a dipole correction. Its k-mesh is 2×2 shifted for structures and 3×3 for energies, which are extrapolated from a Gaussian smearing of 0.2 eV. Each energy had a search for lower electronic states. rev-vdW-DF2's also tested for a magnet, and the other methods have spin only where it found one. Wavenumbers are with the slab held still, so by the reduced mass the stretch of a bond to one of its atoms is too low, by up to about half where that atom is much the lighter. Reactants and products are each at their lowest found, and apart, from runs that aren't among those timed here. Free molecules and solids were relaxed in rev-vdW-DF2 too, in cells and meshes of their own, and each method has one cutoff for them and the slab. Atoms count as bonded within 1.22 times the sum of their covalent radii plus 0.1 Å, and hollows of different stacking aren't told apart.", "search": "The learned potential PET-MAD began 18 scans and 40 guesses with the bonds half made, and refined the lowest, which it also tried at 24 other places. Another learned potential climbed from 32 copies of the lowest tops. DFT tried 3 of the lowest paths, and a lower one may exist. Moves between sites and conformers are taken to be faster than the step. One calculator jumped between all these structures, which is the likely cause of any warning on its trajectory's energy.", "known_errors": ["Against 15 barriers of small molecules on Ru, Rh, Ir and NiAl, derived from measurements (three are those of functionals that match molecular beams, one of them RPBE), the mean absolute error was 0.41 eV (46% of the mean size) in rev-vdW-DF2, 0.50 (55%) in r²SCAN+rVV10, 0.35 (39%) in optB88-vdW and 0.16 (18%) in RPBE. On average rev-vdW-DF2 put the 7 from the gas 0.56 eV (77%) too low, the 5 splittings on the surface 0.29 eV (31%) too low and the 3 recombinations 0.28 eV (22%) too high. In rev-vdW-DF2, 29 differences between them of over 0.2 eV (0.87 on average) were 58% off, and 86% had the right sign. So rev-vdW-DF2 missed our pass mark (0.2 eV and 25%, with differences under 50% off and 85% right in sign). RPBE met it. Trends between faces are barely tested. No measured case had a halogen, a precursor or a large ligand, or was on Mo or a silicide.", "In all 26 whole reactions that were checked against tabulated enthalpies (of metal halides, carbonyls and RuO₄), all four methods put the way from the gaseous precursor to the film too far uphill, by a mean 1.6 to 1.9 eV a molecule (47% to 57% of the mean size). Their spread doesn't show this error, and how it's shared among the steps is unknown.", "A random 162 steps were searched again on PET-MAD alone, about three times as hard and from another seed. In rev-vdW-DF2 its top was over 0.1 eV lower (about 14% of a typical barrier) in 24, and that much higher in 11. Only 10 of the lower ones were converged saddles that lead to the products, and those were at most 0.5 eV lower.", "As a test of the program alone, VASP made r²SCAN+rVV10 single points on the same structures for 1099 steps of smaller fragments without spin. Its barriers differed from our DFT code's by a mean 0.004 eV (0.6% of their mean size), and by at most 0.03."], "outcome": "The top is a saddle that was converged on DFT's forces, with a negative curvature along its mode. DFT relaxations from its two sides gave the structures before and after it. Those could stop at 0.05 eV/Å, so either may be a shelf and no true minimum.", "reaction_energy_eV": {"rev-vdW-DF2": 0.16, "r²SCAN+rVV10": 0.06, "optB88-vdW": 0.21, "RPBE": -0.06, "range": "0.27 eV, 220% of their mean size (0.15 eV without RPBE)", "signs": "differ, but only by RPBE's"}, "in_rev-vdW-DF2": {"apart": {"Al(N(CH3)2)2(Me-amd)*": "Al to 3 Al and 1 Cu; N to 1 Al (×2); C to 1 Al; N to 2 Al", "Al(N(CH3)2)(Me-amd)*": "Al to 3 Al and 1 Cu; N to 1 Al; C to 1 Al; N to 2 Al", "N(CH3)2*": "N to 2 Al"}, "along_the_path": {"before": {"eV_against_the_top_on_the_structures_mesh": -0.5, "parting_Al1–N6_Å": 1.98, "bonded": "Al to 2 Al and 1 Cu; N to 1 Al (×3)"}, "top": {"eV_against_the_top_on_the_structures_mesh": 0.0, "parting_Al1–N6_Å": 2.96, "bonded": "Al to 4 Al and 1 Cu; N to 1 Al (×3)"}, "after": {"eV_against_the_top_on_the_structures_mesh": -0.48, "parting_Al1–N6_Å": 4.68, "bonded": "Al to 3 Al and 1 Cu; N to 2 Al; N to 1 Al (×2)"}}, "at_the_top": {"bonds_to_the_slab_Å": {"Al1–Cu(s)": [2.46], "Al1–Al(s)": [2.7, 2.74, 3.0, 3.03], "N6–Al(s)": [1.9], "N15–Al(s)": [2.07], "N30–Al(s)": [2.0]}, "own_bonds_Å": {"C2–N6": 1.46, "N6–C7": 1.46, "Al1–N15": 1.97, "C11–N15": 1.48, "N15–C16": 1.49, "Al1–N24": 1.91, "C20–N24": 1.47, "N24–C25": 1.34, "C25–C26": 1.51, "C25–N30": 1.33, "N30–C31": 1.47}, "bader_charge_e": -0.99, "bader_charges_e": {"Al1": 1.69, "C2": 0.32, "N6": -1.36, "C7": 0.32, "C11": 0.29, "N15": -1.5, "C16": 0.27, "C20": 0.33, "N24": -1.38, "C25": 1.03, "C26": 0.01, "N30": -1.35, "C31": 0.3}, "work_function_eV": {"clean": 4.06, "with_it": 3.05}, "d_band_centre_of_the_bonded_atoms_when_clean_eV": -3.81, "largest_move_of_a_slab_atom_Å": 0.55}}, "notes": ["Whatever has over nine atoms other than H is in a wider cell than the rest. Each energy is taken against its own cell's clean slab.", "No barrier was sought between the gas and its adsorbed state."], "run_times": ["a search for a fragment's poses with the learned potential PET-MAD (144 atoms): 1,141 s on 16 vCPUs (AMD EPYC).", "a search for a step's saddles with the learned potential PET-MAD (144 atoms): 1,743 s on 16 vCPUs (Intel Xeon).", "rev-vdW-DF2 search for a saddle and its ends in our DFT code, with the learned potential PET-MAD choosing the steps, 2 runs (144 atoms): 216 to 7,604 s each on 16 vCPUs (AMD EPYC, Intel Xeon).", "rev-vdW-DF2 relaxation of a slab in our DFT code (110 atoms): 31 s on 16 vCPUs (AMD EPYC).", "rev-vdW-DF2 single point on a slab in our DFT code, with a search for lower electronic states, 3 runs (110 to 144 atoms): 26 to 1,004 s each on 16 vCPUs (AMD EPYC, Intel Xeon).", "r²SCAN+rVV10 single point on a slab in our DFT code, with a search for lower electronic states, 2 runs (110 to 144 atoms): 165 to 331 s each on 16 vCPUs (AMD EPYC, Intel Xeon).", "optB88-vdW single point on a slab in our DFT code, with a search for lower electronic states, 2 runs (110 to 144 atoms): 61 to 158 s each on 16 vCPUs (AMD EPYC, Intel Xeon).", "RPBE single point on a slab in our DFT code, with a search for lower electronic states, 2 runs (110 to 144 atoms): 47 to 124 s each on 16 vCPUs (AMD EPYC).", "searches for saddles and their ends with a learned potential, and not DFT (144 atoms): 58 s on one shared H100.", "rev-vdW-DF2 force constants of an adsorbate by finite differences in our DFT code, 6 runs (144 atoms): 1,079 to 4,556 s each on 16 vCPUs (AMD EPYC, Intel Xeon)."]}